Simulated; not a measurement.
{"formula": "CaZr4Ru5", "space_group": "P4/mmm", "property": "electric field gradients and quadrupole couplings", "method": {"name": "r²SCAN", "program": "dft", "known_error": "In our tests on 74 crystals, 83 quadrupole couplings of various elements lay typically 10% from the measured ones, and within 25% four times in five, though small ones can be far off."}, "notes": ["The gradients are for atoms at rest. Vzz is the tensor's principal value of largest size. A coupling is the size of eQVzz/h, for the isotope's tabulated quadrupole moment Q (Stone, IAEA, INDC(NDS)-0833, 2021). A site's number counts its element's sites in the structure's order."], "structure": {"cell": {"a": 3.272, "c": 16.666}, "sites": [["Ca", "1a", 0, 0, 0], ["Zr", "2g", 0, 0, 0.204], ["Zr", "2g", 0, 0, 0.4016], ["Ru", "1d", 0.5, 0.5, 0.5], ["Ru", "2h", 0.5, 0.5, 0.1206], ["Ru", "2h", 0.5, 0.5, 0.3083]], "relaxed_in": "r²SCAN", "starting_structure": "a calculated one from the Alexandria database"}, "values": {"sites": {"Ca": {"Vzz_1e21_V_per_m2": -1.55, "asymmetry": 0.0, "Vzz_axis": "along c (towards a neighbouring Zr)", "isotope": "43Ca", "quadrupole_coupling_size_MHz": 1.53, "highest_NQR_line_MHz": 0.328}, "Zr1": {"Vzz_1e21_V_per_m2": 1.49, "asymmetry": 0.0, "isotope": "91Zr", "quadrupole_coupling_size_MHz": 6.35, "highest_NQR_line_MHz": 1.9}, "Zr2": {"Vzz_1e21_V_per_m2": 0.29, "asymmetry": 0.0, "isotope": "91Zr", "quadrupole_coupling_size_MHz": 1.24, "highest_NQR_line_MHz": 0.372}, "Ru1": {"Vzz_1e21_V_per_m2": -1.21, "asymmetry": 0.0, "isotope": "101Ru", "quadrupole_coupling_size_MHz": 13.4, "highest_NQR_line_MHz": 4.03}, "Ru2": {"Vzz_1e21_V_per_m2": 1.4, "asymmetry": 0.0, "isotope": "101Ru", "quadrupole_coupling_size_MHz": 15.5, "highest_NQR_line_MHz": 4.66}, "Ru3": {"Vzz_1e21_V_per_m2": -0.84, "asymmetry": 0.0, "isotope": "101Ru", "quadrupole_coupling_size_MHz": 9.35, "highest_NQR_line_MHz": 2.81}}}, "ground_state": {"method": "r²SCAN", "program": "dft", "energy_above_hull_meV_per_atom": 31, "magnetic_order": "none"}, "notes_on_the_results": {"notes": ["At Zr1, Zr2, Ru1, Ru2 and Ru3, a coarser mesh of k-points may change the gradient by up to a quarter, or by 0.04 × 10²¹ V/m² where it is small."]}, "run_times": {"this_property": ["r²SCAN single point with electric field gradients (10 atoms, 2,352 k-points): 15 s on 16 vCPUs (AMD EPYC).", "r²SCAN single point with electric field gradients (10 atoms, 1,024 k-points): 35 s on 4 vCPUs (AMD EPYC).", "Together these used 6.3 vCPU-minutes."]}}